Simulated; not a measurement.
{"material": "amorphous Ti₀.₈Be₀.₂O₁.₈ on 4H-SiC", "family": "amorphous insulators on GaN and silicon carbide", "design": {"channel": "4H-SiC", "host": "Ti", "guest": "Be", "share": 0.2, "nitrogen": 0}, "what": "one periodic stack of amorphous Ti₀.₈Be₀.₂O₁.₈ and 4H-SiC(0001), with two interfaces", "formula": "Be7Ti28C120H24O75Si120", "method": "Quenched from the melt with the learned potential PET-MAD, and partly relaxed in r²SCAN with the channel's inner planes held. The barriers use this stack's line-up, HSE06 edges for the channel, and dielectric-dependent PBE0 edges for the vibrating glass. The channel is two mirrored halves, whose backs are capped with hydrogen and face each other across a gap.", "check_against_measurements": {"summary": "Barriers for holes were compared with 18 photoemission values from three groups, mostly of simple oxides on GaN. A change of insulator within one group's values was 0.63 eV off, against 1.03 eV for predicting no change, but among the metal oxides alone it was hardly better than predicting no change. Barriers for electrons failed the same check (1.6 eV off, no better than no change), and oxynitrides, the interface's own dipole and the other properties are unchecked.", "properties": {"barrier for holes": {"bar": "missed, with an error in a change of 0.63 eV, where 0.5 was allowed and predicting no change gives 1.03", "least_change_taken_as_resolved": "0.65 eV"}}, "failed": {"barrier for electrons": "an error in a change of 1.63 eV, against a bar of 0.50 and 1.60 for predicting no change"}}, "known_limit": "Against 12 measured cases on GaN and SiC, ten of this method's conduction edges were within about 0.8 eV, as often high as low. MgO's was about 3 eV too low, and that of an oxide of Al and Ti 1.5 eV too high. So a change in the barrier for electrons between insulators was no better than predicting none.", "caveats": ["By our own rule, a cell is partly crystallised if its cations' strongest Bragg peak is over half a perfect crystal's. Glassy ones have 0.15 to 0.4 of it, and some lie between.", "The hybrid's gaps of these glasses can miss those of real films by about 2 eV either way. Silica's is 9.9 eV against a measured 8.9 (Afanas'ev and Stesmans, 2000), and MgO's barriers on GaN are 2.3 eV for holes and 0.1 for electrons, against a measured 1.2 and 2.8 (Supardan and colleagues, 2019)."], "quench_ps": 13.8, "partly_crystallised": false, "strongest_bragg_peak_of_the_cations": 0.257, "barriers_ev": {"electrons": -0.275, "holes": 1.93}, "r2scan_gap_at_one_k_point_ev": 1.725, "largest_force_left_ev_angstrom": 0.063, "structure_from_learned_potential": {"lattice_angstrom": [[9.228, 5.328, 0.0], [-9.228, 5.328, 0.0], [0.0, 0.0, 43.362]], "sites_fractional": [["Si", 0.0008, 0.5022, 0.63], ["Si", 0.1639, 0.8354, 0.6324], ["Si", 0.9996, 0.0108, 0.6342], ["Si", 0.1647, 0.3365, 0.6317], ["Si", 0.3334, 0.6683, 0.631], ["Si", 0.3367, 0.172, 0.6332], ["Si", 0.4991, 0.5, 0.6299], ["Si", 0.6657, 0.8351, 0.6309], ["Si", 0.5055, 0.9996, 0.635], ["Si", 0.6683, 0.3339, 0.6329], ["Si", 0.8333, 0.6692, 0.6302], ["Si", 0.8345, 0.1724, 0.6321], ["C", 0.1672, 0.6702, 0.617], ["C", 0.3359, 0.0015, 0.6202], ["C", 0.1692, 0.1711, 0.6181], ["C", 0.3325, 0.5009, 0.6171], ["C", 0.4993, 0.834, 0.6174], ["C", 0.503, 0.3353, 0.6173], ["C", 0.6667, 0.6684, 0.6168], ["C", 0.8315, 0.0035, 0.6178], ["C", 0.6662, 0.1673, 0.618], ["C", 0.8336, 0.5022, 0.6171], ["C", 0.9991, 0.8399, 0.6183], ["C", 1.0, 0.336, 0.6162], ["Si", 0.1669, 0.6675, 0.5737], ["Si", 0.3342, 0.0003, 0.5751], ["Si", 0.1671, 0.1673, 0.5745], ["Si", 0.3328, 0.4997, 0.5736], ["Si", 0.4999, 0.834, 0.5739], ["Si", 0.5005, 0.3332, 0.574], ["Si", 0.6668, 0.6671, 0.5734], ["Si", 0.8331, 0.0008, 0.5743], ["Si", 0.6662, 0.1663, 0.5745], ["Si", 0.8331, 0.4999, 0.5737], ["Si", 1.0, 0.8351, 0.5743], ["Si", 0.9998, 0.3334, 0.5734], ["C", 0.1667, 0.5, 0.5595], ["C", 0.3333, 0.8333, 0.5595], ["C", 0.1667, 1.0, 0.5595], ["C", 0.3333, 0.3333, 0.5595], ["C", 0.5, 0.6667, 0.5595], ["C", 0.5, 0.1667, 0.5595], ["C", 0.6667, 0.5, 0.5595], ["C", 0.8333, 0.8333, 0.5595], ["C", 0.6667, 1.0, 0.5595], ["C", 0.8333, 0.3333, 0.5595], ["C", 0.0, 0.6667, 0.5595], ["C", 0.0, 0.1667, 0.5595], ["Si", 0.1667, 0.5, 0.5159], ["Si", 0.3333, 0.8333, 0.5159], ["Si", 0.1667, 1.0, 0.5159], ["Si", 0.3333, 0.3333, 0.5159], ["Si", 0.5, 0.6667, 0.5159], ["Si", 0.5, 0.1667, 0.5159], ["Si", 0.6667, 0.5, 0.5159], ["Si", 0.8333, 0.8333, 0.5159], ["Si", 0.6667, 1.0, 0.5159], ["Si", 0.8333, 0.3333, 0.5159], ["Si", 0.0, 0.6667, 0.5159], ["Si", 0.0, 0.1667, 0.5159], ["C", 0.1667, 0.6667, 0.5013], ["C", 0.3333, 0.0, 0.5013], ["C", 0.1667, 0.1667, 0.5013], ["C", 0.3333, 0.5, 0.5013], ["C", 0.5, 0.8333, 0.5013], ["C", 0.5, 0.3333, 0.5013], ["C", 0.6667, 0.6667, 0.5013], ["C", 0.8333, 0.0, 0.5013], ["C", 0.6667, 0.1667, 0.5013], ["C", 0.8333, 0.5, 0.5013], ["C", 0.0, 0.8333, 0.5013], ["C", 0.0, 0.3333, 0.5013], ["Si", 0.1667, 0.6667, 0.4578], ["Si", 0.3333, 0.0, 0.4578], ["Si", 0.1667, 0.1667, 0.4578], ["Si", 0.3333, 0.5, 0.4578], ["Si", 0.5, 0.8333, 0.4578], ["Si", 0.5, 0.3333, 0.4578], ["Si", 0.6667, 0.6667, 0.4578], ["Si", 0.8333, 0.0, 0.4578], ["Si", 0.6667, 0.1667, 0.4578], ["Si", 0.8333, 0.5, 0.4578], ["Si", 0.0, 0.8333, 0.4578], ["Si", 0.0, 0.3333, 0.4578], ["C", 1.0, 0.5, 0.4434], ["C", 0.1667, 0.8333, 0.4434], ["C", 0.0, 0.0, 0.4434], ["C", 0.1667, 0.3333, 0.4434], ["C", 0.3333, 0.6667, 0.4434], ["C", 0.3333, 0.1667, 0.4434], ["C", 0.5, 0.5, 0.4434], ["C", 0.6667, 0.8333, 0.4434], ["C", 0.5, 1.0, 0.4434], ["C", 0.6667, 0.3333, 0.4434], ["C", 0.8333, 0.6667, 0.4434], ["C", 0.8333, 0.1667, 0.4434], ["Si", 1.0, 0.5, 0.3997], ["Si", 0.1667, 0.8333, 0.3997], ["Si", 0.0, 0.0, 0.3997], ["Si", 0.1667, 0.3333, 0.3997], ["Si", 0.3333, 0.6667, 0.3997], ["Si", 0.3333, 0.1667, 0.3997], ["Si", 0.5, 0.5, 0.3997], ["Si", 0.6667, 0.8333, 0.3997], ["Si", 0.5, 1.0, 0.3997], ["Si", 0.6667, 0.3333, 0.3997], ["Si", 0.8333, 0.6667, 0.3997], ["Si", 0.8333, 0.1667, 0.3997], ["C", 0.1667, 0.6667, 0.3852], ["C", 0.3333, 0.0, 0.3852], ["C", 0.1667, 0.1667, 0.3852], ["C", 0.3333, 0.5, 0.3852], ["C", 0.5, 0.8333, 0.3852], ["C", 0.5, 0.3333, 0.3852], ["C", 0.6667, 0.6667, 0.3852], ["C", 0.8333, 0.0, 0.3852], ["C", 0.6667, 0.1667, 0.3852], ["C", 0.8333, 0.5, 0.3852], ["C", 0.0, 0.8333, 0.3852], ["C", 0.0, 0.3333, 0.3852], ["H", 0.1667, 0.6667, 0.3605], ["H", 0.3333, 0.0, 0.3605], ["H", 0.1667, 0.1667, 0.3605], ["H", 0.3333, 0.5, 0.3605], ["H", 0.5, 0.8333, 0.3605], ["H", 0.5, 0.3333, 0.3605], ["H", 0.6667, 0.6667, 0.3605], ["H", 0.8333, 0.0, 0.3605], ["H", 0.6667, 0.1667, 0.3605], ["H", 0.8333, 0.5, 0.3605], ["H", 0.0, 0.8333, 0.3605], ["H", 0.0, 0.3333, 0.3605], ["Si", 0.0008, 0.5006, 0.9994], ["Si", 0.1682, 0.8358, 0.9993], ["Si", 0.0007, 0.0074, 0.999], ["Si", 0.1734, 0.3398, 0.9998], ["Si", 0.338, 0.6673, 0.0001], ["Si", 0.3287, 0.1653, 0.999], ["Si", 0.5021, 0.502, 0.0021], ["Si", 0.6694, 0.8403, 0.0003], ["Si", 0.4969, 0.9986, 0.0008], ["Si", 0.6628, 0.3346, 0.0002], ["Si", 0.83, 0.6641, 0.9981], ["Si", 0.8356, 0.1719, 0.9999], ["C", 0.1686, 0.6675, 0.0135], ["C", 0.3331, 0.0021, 0.015], ["C", 0.1662, 0.1699, 0.0145], ["C", 0.3361, 0.5029, 0.0157], ["C", 0.5012, 0.8347, 0.0151], ["C", 0.4966, 0.3321, 0.0149], ["C", 0.669, 0.6715, 0.0142], ["C", 0.8352, 0.0047, 0.0145], ["C", 0.6659, 0.1678, 0.0135], ["C", 0.8334, 0.5005, 0.014], ["C", 0.9982, 0.8351, 0.012], ["C", 0.0034, 0.3361, 0.0141], ["Si", 0.1671, 0.6668, 0.0575], ["Si", 0.3333, 0.0005, 0.058], ["Si", 0.1665, 0.1672, 0.0579], ["Si", 0.3335, 0.5003, 0.0586], ["Si", 0.5, 0.8332, 0.0583], ["Si", 0.499, 0.3325, 0.0581], ["Si", 0.6675, 0.6678, 0.0579], ["Si", 0.834, 0.0009, 0.058], ["Si", 0.6665, 0.1669, 0.0577], ["Si", 0.8335, 0.5003, 0.0577], ["Si", 0.9995, 0.8336, 0.057], ["Si", 0.0008, 0.3338, 0.0578], ["C", 0.1667, 0.5, 0.0725], ["C", 0.3333, 0.8333, 0.0725], ["C", 0.1667, 1.0, 0.0725], ["C", 0.3333, 0.3333, 0.0725], ["C", 0.5, 0.6667, 0.0725], ["C", 0.5, 0.1667, 0.0725], ["C", 0.6667, 0.5, 0.0725], ["C", 0.8333, 0.8333, 0.0725], ["C", 0.6667, 1.0, 0.0725], ["C", 0.8333, 0.3333, 0.0725], ["C", 0.0, 0.6667, 0.0725], ["C", 0.0, 0.1667, 0.0725], ["Si", 0.1667, 0.5, 0.1161], ["Si", 0.3333, 0.8333, 0.1161], ["Si", 0.1667, 1.0, 0.1161], ["Si", 0.3333, 0.3333, 0.1161], ["Si", 0.5, 0.6667, 0.1161], ["Si", 0.5, 0.1667, 0.1161], ["Si", 0.6667, 0.5, 0.1161], ["Si", 0.8333, 0.8333, 0.1161], ["Si", 0.6667, 1.0, 0.1161], ["Si", 0.8333, 0.3333, 0.1161], ["Si", 0.0, 0.6667, 0.1161], ["Si", 0.0, 0.1667, 0.1161], ["C", 0.1667, 0.6667, 0.1307], ["C", 0.3333, 0.0, 0.1307], ["C", 0.1667, 0.1667, 0.1307], ["C", 0.3333, 0.5, 0.1307], ["C", 0.5, 0.8333, 0.1307], ["C", 0.5, 0.3333, 0.1307], ["C", 0.6667, 0.6667, 0.1307], ["C", 0.8333, 0.0, 0.1307], ["C", 0.6667, 0.1667, 0.1307], ["C", 0.8333, 0.5, 0.1307], ["C", 0.0, 0.8333, 0.1307], ["C", 0.0, 0.3333, 0.1307], ["Si", 0.1667, 0.6667, 0.1742], ["Si", 0.3333, 0.0, 0.1742], ["Si", 0.1667, 0.1667, 0.1742], ["Si", 0.3333, 0.5, 0.1742], ["Si", 0.5, 0.8333, 0.1742], ["Si", 0.5, 0.3333, 0.1742], ["Si", 0.6667, 0.6667, 0.1742], ["Si", 0.8333, 0.0, 0.1742], ["Si", 0.6667, 0.1667, 0.1742], ["Si", 0.8333, 0.5, 0.1742], ["Si", 0.0, 0.8333, 0.1742], ["Si", 0.0, 0.3333, 0.1742], ["C", 1.0, 0.5, 0.1886], ["C", 0.1667, 0.8333, 0.1886], ["C", 0.0, 0.0, 0.1886], ["C", 0.1667, 0.3333, 0.1886], ["C", 0.3333, 0.6667, 0.1886], ["C", 0.3333, 0.1667, 0.1886], ["C", 0.5, 0.5, 0.1886], ["C", 0.6667, 0.8333, 0.1886], ["C", 0.5, 1.0, 0.1886], ["C", 0.6667, 0.3333, 0.1886], ["C", 0.8333, 0.6667, 0.1886], ["C", 0.8333, 0.1667, 0.1886], ["Si", 1.0, 0.5, 0.2323], ["Si", 0.1667, 0.8333, 0.2323], ["Si", 0.0, 0.0, 0.2323], ["Si", 0.1667, 0.3333, 0.2323], ["Si", 0.3333, 0.6667, 0.2323], ["Si", 0.3333, 0.1667, 0.2323], ["Si", 0.5, 0.5, 0.2323], ["Si", 0.6667, 0.8333, 0.2323], ["Si", 0.5, 1.0, 0.2323], ["Si", 0.6667, 0.3333, 0.2323], ["Si", 0.8333, 0.6667, 0.2323], ["Si", 0.8333, 0.1667, 0.2323], ["C", 0.1667, 0.6667, 0.2468], ["C", 0.3333, 0.0, 0.2468], ["C", 0.1667, 0.1667, 0.2468], ["C", 0.3333, 0.5, 0.2468], ["C", 0.5, 0.8333, 0.2468], ["C", 0.5, 0.3333, 0.2468], ["C", 0.6667, 0.6667, 0.2468], ["C", 0.8333, 0.0, 0.2468], ["C", 0.6667, 0.1667, 0.2468], ["C", 0.8333, 0.5, 0.2468], ["C", 0.0, 0.8333, 0.2468], ["C", 0.0, 0.3333, 0.2468], ["H", 0.1667, 0.6667, 0.2715], ["H", 0.3333, 0.0, 0.2715], ["H", 0.1667, 0.1667, 0.2715], ["H", 0.3333, 0.5, 0.2715], ["H", 0.5, 0.8333, 0.2715], ["H", 0.5, 0.3333, 0.2715], ["H", 0.6667, 0.6667, 0.2715], ["H", 0.8333, 0.0, 0.2715], ["H", 0.6667, 0.1667, 0.2715], ["H", 0.8333, 0.5, 0.2715], ["H", 0.0, 0.8333, 0.2715], ["H", 0.0, 0.3333, 0.2715], ["O", 0.3515, 0.8426, 0.9163], ["O", 0.6995, 0.7322, 0.8227], ["Ti", 0.4043, 0.0539, 0.7572], ["O", 0.8749, 0.9431, 0.9033], ["Ti", 0.1014, 0.7307, 0.755], ["O", 0.5091, 0.6883, 0.9153], ["O", 0.6469, 0.3426, 0.9629], ["O", 0.3131, 0.2772, 0.7278], ["O", 0.2679, 0.4923, 0.725], ["O", 0.743, 0.6455, 0.8997], ["Ti", 0.8532, 0.2535, 0.7509], ["Ti", 0.8559, 0.6903, 0.812], ["O", 0.0291, 0.1798, 0.8454], ["O", 0.2169, 0.9164, 0.7489], ["Ti", 0.6909, 0.0771, 0.8703], ["O", 0.0382, 0.7011, 0.7973], ["O", 0.4983, 0.4443, 0.911], ["Ti", 0.1884, 0.743, 0.892], ["O", 0.5055, 0.5052, 0.668], ["Ti", 0.0434, 0.2828, 0.81], ["O", 0.0061, 0.0344, 0.9608], ["O", 0.6717, 0.0068, 0.913], ["Be", 0.7962, 0.2995, 0.6868], ["O", 0.196, 0.2725, 0.7913], ["O", 0.096, 0.4689, 0.8265], ["O", 0.3559, 0.1936, 0.6702], ["Ti", 0.6581, 0.6536, 0.6888], ["O", 0.7298, 0.0735, 0.7263], ["O", 0.3918, 0.7036, 0.8195], ["Ti", 0.9478, 0.4084, 0.9238], ["O", 0.7372, 0.2829, 0.7809], ["Be", 0.3257, 0.9078, 0.9469], ["Ti", 0.5073, 0.6114, 0.8236], ["O", 0.6008, 0.5077, 0.7205], ["Ti", 0.797, 0.9492, 0.8082], ["O", 0.2291, 0.7885, 0.8497], ["O", 0.1826, 0.843, 0.9625], ["O", 0.9597, 0.8148, 0.8499], ["Ti", 0.1312, 0.2396, 0.8832], ["O", 0.5019, 0.2086, 0.8299], ["Ti", 0.6781, 0.4841, 0.9349], ["O", 0.0022, 0.5069, 0.6683], ["Ti", 0.8623, 0.0627, 0.9315], ["O", 0.2604, 0.4229, 0.9008], ["O", 0.3634, 0.6637, 0.9621], ["Ti", 0.5982, 0.9266, 0.7067], ["O", 0.303, 0.2932, 0.8573], ["O", 0.457, 0.8746, 0.7372], ["O", 0.9525, 0.7151, 0.7282], ["Be", 0.0611, 0.9469, 0.8282], ["O", 0.3037, 0.1495, 0.962], ["O", 0.6505, 0.766, 0.7222], ["O", 0.4851, 0.4374, 0.8097], ["Ti", 0.3824, 0.0009, 0.8332], ["Ti", 0.5256, 0.8439, 0.9347], ["Be", 0.5837, 0.6149, 0.8952], ["O", 0.6513, 0.8776, 0.78], ["O", 0.9493, 0.2318, 0.9063], ["Ti", 0.9124, 0.8046, 0.8907], ["O", 0.4774, 0.9727, 0.9631], ["O", 0.8512, 0.1968, 0.6699], ["O", 0.6816, 0.3314, 0.6704], ["Ti", 0.3638, 0.4983, 0.9379], ["O", 0.1303, 0.6392, 0.7172], ["O", 0.2038, 0.3639, 0.9621], ["Ti", 0.4571, 0.2957, 0.7048], ["O", 0.8049, 0.6374, 0.9606], ["Ti", 0.4531, 0.7913, 0.776], ["O", 0.0412, 0.3693, 0.7678], ["Ti", 0.1842, 0.5222, 0.6935], ["O", 0.8536, 0.3584, 0.7195], ["O", 0.8254, 0.6631, 0.6693], ["O", 0.7697, 0.6481, 0.7738], ["O", 0.1517, 0.1265, 0.9091], ["Be", 0.3955, 0.4206, 0.8804], ["O", 0.4311, 0.9561, 0.7951], ["O", 0.6562, 0.8176, 0.6689], ["O", 0.7935, 0.4204, 0.9137], ["Be", 0.1649, 0.1063, 0.9439], ["O", 0.9989, 0.4903, 0.9617], ["Ti", 0.1748, 0.3171, 0.7458], ["O", 0.843, 0.1796, 0.9622], ["O", 0.8743, 0.1357, 0.7926], ["O", 0.4631, 0.6124, 0.7735], ["O", 0.2271, 0.0347, 0.8303], ["O", 0.5082, 0.5033, 0.9643], ["Ti", 0.3449, 0.2538, 0.8158], ["O", 0.5014, 0.0094, 0.8642], ["O", 0.075, 0.8093, 0.905], ["O", 0.3765, 0.1734, 0.7789], ["Ti", 0.6999, 0.3192, 0.8197], ["O", 0.729, 0.9693, 0.8463], ["O", 0.1353, 0.8174, 0.6698], ["Ti", 0.1888, 0.6525, 0.8159], ["O", 0.325, 0.656, 0.6689], ["O", 0.4943, 0.5721, 0.864], ["Be", 0.9994, 0.181, 0.6854], ["O", 0.9538, 0.9225, 0.8015], ["O", 0.1452, 0.3443, 0.6694], ["Ti", 0.62, 0.6325, 0.7531], ["O", 0.6758, 0.8674, 0.9624], ["O", 0.9963, 0.0448, 0.6701], ["O", 0.771, 0.2488, 0.8486], ["O", 0.4985, 0.171, 0.7239], ["O", 0.2374, 0.6798, 0.7737], ["O", 0.0212, 0.2135, 0.7218], ["Ti", 0.0014, 0.6681, 0.693], ["O", 0.7822, 0.5118, 0.8282], ["O", 0.0876, 0.552, 0.9], ["O", 0.5294, 0.9868, 0.672]]}, "structure_after_r2scan": {"lattice_angstrom": [[9.228, 5.328, 0.0], [-9.228, 5.328, 0.0], [0.0, 0.0, 43.362]], "sites_fractional": [["Si", 0.9995, 0.5002, 0.6301], ["Si", 0.1639, 0.8338, 0.6324], ["Si", 0.9986, 0.0073, 0.634], ["Si", 0.1631, 0.3334, 0.6316], ["Si", 0.332, 0.6655, 0.6312], ["Si", 0.3361, 0.17, 0.6335], ["Si", 0.4975, 0.4974, 0.63], ["Si", 0.6649, 0.8326, 0.631], ["Si", 0.5042, 0.9966, 0.6348], ["Si", 0.6673, 0.3312, 0.6332], ["Si", 0.8329, 0.6667, 0.6301], ["Si", 0.8333, 0.1692, 0.6321], ["C", 0.1666, 0.6684, 0.6172], ["C", 0.3354, 0.0, 0.6203], ["C", 0.1686, 0.1686, 0.6183], ["C", 0.3313, 0.4988, 0.6173], ["C", 0.4982, 0.8313, 0.6175], ["C", 0.5021, 0.3332, 0.6176], ["C", 0.666, 0.666, 0.6169], ["C", 0.8308, 0.001, 0.6178], ["C", 0.6652, 0.165, 0.6182], ["C", 0.8324, 0.4997, 0.6173], ["C", 0.9988, 0.8374, 0.6184], ["C", 0.9988, 0.3338, 0.6164], ["Si", 0.1669, 0.6672, 0.5738], ["Si", 0.3341, 0.0, 0.5751], ["Si", 0.1671, 0.167, 0.5745], ["Si", 0.3325, 0.4993, 0.5737], ["Si", 0.4996, 0.8334, 0.574], ["Si", 0.5005, 0.3328, 0.5741], ["Si", 0.6667, 0.6667, 0.5735], ["Si", 0.8328, 0.0003, 0.5742], ["Si", 0.666, 0.1659, 0.5745], ["Si", 0.8328, 0.4994, 0.5737], ["Si", 0.9999, 0.8347, 0.5743], ["Si", 0.9995, 0.3331, 0.5735], ["C", 0.1667, 0.5, 0.5595], ["C", 0.3333, 0.8333, 0.5595], ["C", 0.1667, 1.0, 0.5595], ["C", 0.3333, 0.3333, 0.5595], ["C", 0.5, 0.6667, 0.5595], ["C", 0.5, 0.1667, 0.5595], ["C", 0.6667, 0.5, 0.5595], ["C", 0.8333, 0.8333, 0.5595], ["C", 0.6667, 1.0, 0.5595], ["C", 0.8333, 0.3333, 0.5595], ["C", 0.0, 0.6667, 0.5595], ["C", 0.0, 0.1667, 0.5595], ["Si", 0.1667, 0.5, 0.5159], ["Si", 0.3333, 0.8333, 0.5159], ["Si", 0.1667, 1.0, 0.5159], ["Si", 0.3333, 0.3333, 0.5159], ["Si", 0.5, 0.6667, 0.5159], ["Si", 0.5, 0.1667, 0.5159], ["Si", 0.6667, 0.5, 0.5159], ["Si", 0.8333, 0.8333, 0.5159], ["Si", 0.6667, 1.0, 0.5159], ["Si", 0.8333, 0.3333, 0.5159], ["Si", 0.0, 0.6667, 0.5159], ["Si", 0.0, 0.1667, 0.5159], ["C", 0.1667, 0.6667, 0.5013], ["C", 0.3333, 0.0, 0.5013], ["C", 0.1667, 0.1667, 0.5013], ["C", 0.3333, 0.5, 0.5013], ["C", 0.5, 0.8333, 0.5013], ["C", 0.5, 0.3333, 0.5013], ["C", 0.6667, 0.6667, 0.5013], ["C", 0.8333, 0.0, 0.5013], ["C", 0.6667, 0.1667, 0.5013], ["C", 0.8333, 0.5, 0.5013], ["C", 0.0, 0.8333, 0.5013], ["C", 0.0, 0.3333, 0.5013], ["Si", 0.1667, 0.6667, 0.4578], ["Si", 0.3333, 0.0, 0.4578], ["Si", 0.1667, 0.1667, 0.4578], ["Si", 0.3333, 0.5, 0.4578], ["Si", 0.5, 0.8333, 0.4578], ["Si", 0.5, 0.3333, 0.4578], ["Si", 0.6667, 0.6667, 0.4578], ["Si", 0.8333, 0.0, 0.4578], ["Si", 0.6667, 0.1667, 0.4578], ["Si", 0.8333, 0.5, 0.4578], ["Si", 0.0, 0.8333, 0.4578], ["Si", 0.0, 0.3333, 0.4578], ["C", 1.0, 0.5, 0.4434], ["C", 0.1667, 0.8333, 0.4434], ["C", 0.0, 0.0, 0.4434], ["C", 0.1667, 0.3333, 0.4434], ["C", 0.3333, 0.6667, 0.4434], ["C", 0.3333, 0.1667, 0.4434], ["C", 0.5, 0.5, 0.4434], ["C", 0.6667, 0.8333, 0.4434], ["C", 0.5, 1.0, 0.4434], ["C", 0.6667, 0.3333, 0.4434], ["C", 0.8333, 0.6667, 0.4434], ["C", 0.8333, 0.1667, 0.4434], ["Si", 1.0, 0.5, 0.3997], ["Si", 0.1667, 0.8333, 0.3997], ["Si", 0.0, 0.0, 0.3997], ["Si", 0.1667, 0.3333, 0.3997], ["Si", 0.3333, 0.6667, 0.3997], ["Si", 0.3333, 0.1667, 0.3997], ["Si", 0.5, 0.5, 0.3997], ["Si", 0.6667, 0.8333, 0.3997], ["Si", 0.5, 1.0, 0.3997], ["Si", 0.6667, 0.3333, 0.3997], ["Si", 0.8333, 0.6667, 0.3997], ["Si", 0.8333, 0.1667, 0.3997], ["C", 0.1667, 0.6667, 0.3852], ["C", 0.3333, 0.0, 0.3852], ["C", 0.1667, 0.1667, 0.3852], ["C", 0.3333, 0.5, 0.3852], ["C", 0.5, 0.8333, 0.3852], ["C", 0.5, 0.3333, 0.3852], ["C", 0.6667, 0.6667, 0.3852], ["C", 0.8333, 0.0, 0.3852], ["C", 0.6667, 0.1667, 0.3852], ["C", 0.8333, 0.5, 0.3852], ["C", 0.0, 0.8333, 0.3852], ["C", 0.0, 0.3333, 0.3852], ["H", 0.1667, 0.6667, 0.3605], ["H", 0.3333, 0.0, 0.3605], ["H", 0.1667, 0.1667, 0.3605], ["H", 0.3333, 0.5, 0.3605], ["H", 0.5, 0.8333, 0.3605], ["H", 0.5, 0.3333, 0.3605], ["H", 0.6667, 0.6667, 0.3605], ["H", 0.8333, 0.0, 0.3605], ["H", 0.6667, 0.1667, 0.3605], ["H", 0.8333, 0.5, 0.3605], ["H", 0.0, 0.8333, 0.3605], ["H", 0.0, 0.3333, 0.3605], ["Si", 0.0003, 0.4982, 1.0], ["Si", 0.1678, 0.8343, 0.9991], ["Si", 0.0003, 0.0041, 0.9995], ["Si", 0.172, 0.3372, 0.0003], ["Si", 0.3382, 0.6645, 0.0003], ["Si", 0.3286, 0.1634, 0.9994], ["Si", 0.5011, 0.4989, 0.0024], ["Si", 0.6693, 0.8381, 0.0003], ["Si", 0.4957, 0.9951, 0.0003], ["Si", 0.6618, 0.3309, 0.0007], ["Si", 0.8291, 0.6603, 0.9982], ["Si", 0.8356, 0.1705, 0.9994], ["C", 0.1687, 0.6662, 0.0132], ["C", 0.333, 0.9999, 0.0149], ["C", 0.1657, 0.1677, 0.0147], ["C", 0.3355, 0.5003, 0.0159], ["C", 0.5012, 0.8326, 0.0149], ["C", 0.4966, 0.33, 0.0152], ["C", 0.6686, 0.6693, 0.014], ["C", 0.8348, 0.0031, 0.0142], ["C", 0.6652, 0.1645, 0.0133], ["C", 0.8327, 0.4978, 0.0142], ["C", 0.9975, 0.8321, 0.0121], ["C", 0.0025, 0.3339, 0.0143], ["Si", 0.1673, 0.6666, 0.0575], ["Si", 0.3334, 0.0002, 0.0579], ["Si", 0.1664, 0.1669, 0.058], ["Si", 0.3334, 0.4999, 0.0587], ["Si", 0.5, 0.8329, 0.0582], ["Si", 0.4987, 0.332, 0.0583], ["Si", 0.6674, 0.6676, 0.0579], ["Si", 0.8338, 0.0008, 0.0579], ["Si", 0.6662, 0.166, 0.0576], ["Si", 0.8333, 0.4998, 0.0578], ["Si", 0.9992, 0.8328, 0.057], ["Si", 0.0005, 0.3331, 0.0579], ["C", 0.1667, 0.5, 0.0725], ["C", 0.3333, 0.8333, 0.0725], ["C", 0.1667, 1.0, 0.0725], ["C", 0.3333, 0.3333, 0.0725], ["C", 0.5, 0.6667, 0.0725], ["C", 0.5, 0.1667, 0.0725], ["C", 0.6667, 0.5, 0.0725], ["C", 0.8333, 0.8333, 0.0725], ["C", 0.6667, 1.0, 0.0725], ["C", 0.8333, 0.3333, 0.0725], ["C", 0.0, 0.6667, 0.0725], ["C", 0.0, 0.1667, 0.0725], ["Si", 0.1667, 0.5, 0.1161], ["Si", 0.3333, 0.8333, 0.1161], ["Si", 0.1667, 1.0, 0.1161], ["Si", 0.3333, 0.3333, 0.1161], ["Si", 0.5, 0.6667, 0.1161], ["Si", 0.5, 0.1667, 0.1161], ["Si", 0.6667, 0.5, 0.1161], ["Si", 0.8333, 0.8333, 0.1161], ["Si", 0.6667, 1.0, 0.1161], ["Si", 0.8333, 0.3333, 0.1161], ["Si", 0.0, 0.6667, 0.1161], ["Si", 0.0, 0.1667, 0.1161], ["C", 0.1667, 0.6667, 0.1307], ["C", 0.3333, 0.0, 0.1307], ["C", 0.1667, 0.1667, 0.1307], ["C", 0.3333, 0.5, 0.1307], ["C", 0.5, 0.8333, 0.1307], ["C", 0.5, 0.3333, 0.1307], ["C", 0.6667, 0.6667, 0.1307], ["C", 0.8333, 0.0, 0.1307], ["C", 0.6667, 0.1667, 0.1307], ["C", 0.8333, 0.5, 0.1307], ["C", 0.0, 0.8333, 0.1307], ["C", 0.0, 0.3333, 0.1307], ["Si", 0.1667, 0.6667, 0.1742], ["Si", 0.3333, 0.0, 0.1742], ["Si", 0.1667, 0.1667, 0.1742], ["Si", 0.3333, 0.5, 0.1742], ["Si", 0.5, 0.8333, 0.1742], ["Si", 0.5, 0.3333, 0.1742], ["Si", 0.6667, 0.6667, 0.1742], ["Si", 0.8333, 0.0, 0.1742], ["Si", 0.6667, 0.1667, 0.1742], ["Si", 0.8333, 0.5, 0.1742], ["Si", 0.0, 0.8333, 0.1742], ["Si", 0.0, 0.3333, 0.1742], ["C", 1.0, 0.5, 0.1886], ["C", 0.1667, 0.8333, 0.1886], ["C", 0.0, 0.0, 0.1886], ["C", 0.1667, 0.3333, 0.1886], ["C", 0.3333, 0.6667, 0.1886], ["C", 0.3333, 0.1667, 0.1886], ["C", 0.5, 0.5, 0.1886], ["C", 0.6667, 0.8333, 0.1886], ["C", 0.5, 1.0, 0.1886], ["C", 0.6667, 0.3333, 0.1886], ["C", 0.8333, 0.6667, 0.1886], ["C", 0.8333, 0.1667, 0.1886], ["Si", 1.0, 0.5, 0.2323], ["Si", 0.1667, 0.8333, 0.2323], ["Si", 0.0, 0.0, 0.2323], ["Si", 0.1667, 0.3333, 0.2323], ["Si", 0.3333, 0.6667, 0.2323], ["Si", 0.3333, 0.1667, 0.2323], ["Si", 0.5, 0.5, 0.2323], ["Si", 0.6667, 0.8333, 0.2323], ["Si", 0.5, 1.0, 0.2323], ["Si", 0.6667, 0.3333, 0.2323], ["Si", 0.8333, 0.6667, 0.2323], ["Si", 0.8333, 0.1667, 0.2323], ["C", 0.1667, 0.6667, 0.2468], ["C", 0.3333, 0.0, 0.2468], ["C", 0.1667, 0.1667, 0.2468], ["C", 0.3333, 0.5, 0.2468], ["C", 0.5, 0.8333, 0.2468], ["C", 0.5, 0.3333, 0.2468], ["C", 0.6667, 0.6667, 0.2468], ["C", 0.8333, 0.0, 0.2468], ["C", 0.6667, 0.1667, 0.2468], ["C", 0.8333, 0.5, 0.2468], ["C", 0.0, 0.8333, 0.2468], ["C", 0.0, 0.3333, 0.2468], ["H", 0.1667, 0.6667, 0.2715], ["H", 0.3333, 0.0, 0.2715], ["H", 0.1667, 0.1667, 0.2715], ["H", 0.3333, 0.5, 0.2715], ["H", 0.5, 0.8333, 0.2715], ["H", 0.5, 0.3333, 0.2715], ["H", 0.6667, 0.6667, 0.2715], ["H", 0.8333, 0.0, 0.2715], ["H", 0.6667, 0.1667, 0.2715], ["H", 0.8333, 0.5, 0.2715], ["H", 0.0, 0.8333, 0.2715], ["H", 0.0, 0.3333, 0.2715], ["O", 0.3438, 0.8246, 0.9165], ["O", 0.692, 0.6956, 0.8231], ["Ti", 0.4086, 0.0355, 0.7566], ["O", 0.8747, 0.9244, 0.9048], ["Ti", 0.0943, 0.7151, 0.7548], ["O", 0.5053, 0.6715, 0.915], ["O", 0.6442, 0.3325, 0.9633], ["O", 0.3154, 0.2696, 0.7293], ["O", 0.2524, 0.4758, 0.7251], ["O", 0.7387, 0.6277, 0.8988], ["Ti", 0.8488, 0.2294, 0.7501], ["Ti", 0.8447, 0.6532, 0.8119], ["O", 0.0243, 0.1553, 0.8464], ["O", 0.2188, 0.9, 0.7502], ["Ti", 0.679, 0.0372, 0.8686], ["O", 0.0307, 0.6723, 0.7972], ["O", 0.4986, 0.4268, 0.9118], ["Ti", 0.1808, 0.7114, 0.8922], ["O", 0.5015, 0.5, 0.6682], ["Ti", 0.0326, 0.2506, 0.8106], ["O", 0.0047, 0.0265, 0.9611], ["O", 0.6667, 0.9873, 0.912], ["Be", 0.7885, 0.2866, 0.6872], ["O", 0.188, 0.2447, 0.792], ["O", 0.0875, 0.4393, 0.8269], ["O", 0.3551, 0.1893, 0.6707], ["Ti", 0.6563, 0.6432, 0.6889], ["O", 0.7237, 0.0526, 0.726], ["O", 0.3835, 0.6726, 0.818], ["Ti", 0.9452, 0.3836, 0.9269], ["O", 0.7245, 0.2454, 0.7808], ["Be", 0.3221, 0.8974, 0.9463], ["Ti", 0.4988, 0.5817, 0.824], ["O", 0.6028, 0.5015, 0.7205], ["Ti", 0.7886, 0.913, 0.8063], ["O", 0.2187, 0.7535, 0.8493], ["O", 0.1803, 0.844, 0.9621], ["O", 0.9524, 0.7858, 0.8496], ["Ti", 0.127, 0.2108, 0.8845], ["O", 0.4942, 0.1779, 0.8312], ["Ti", 0.6819, 0.4726, 0.9352], ["O", 0.0011, 0.5053, 0.6685], ["Ti", 0.854, 0.0408, 0.9326], ["O", 0.2585, 0.393, 0.9012], ["O", 0.3665, 0.6585, 0.9623], ["Ti", 0.5927, 0.9104, 0.7049], ["O", 0.3011, 0.2636, 0.858], ["O", 0.4525, 0.8514, 0.7365], ["O", 0.9527, 0.7136, 0.7283], ["Be", 0.0535, 0.9113, 0.827], ["O", 0.3041, 0.1488, 0.9625], ["O", 0.6477, 0.755, 0.7212], ["O", 0.4742, 0.4085, 0.8106], ["Ti", 0.377, 0.9724, 0.8315], ["Ti", 0.5166, 0.826, 0.9346], ["Be", 0.5771, 0.5926, 0.8953], ["O", 0.6451, 0.8262, 0.7774], ["O", 0.9557, 0.2101, 0.9084], ["Ti", 0.9089, 0.784, 0.8904], ["O", 0.4737, 0.9637, 0.9626], ["O", 0.8482, 0.1898, 0.6701], ["O", 0.6793, 0.3264, 0.6709], ["Ti", 0.3622, 0.4835, 0.9383], ["O", 0.1227, 0.6287, 0.7175], ["O", 0.2005, 0.361, 0.9625], ["Ti", 0.4579, 0.2876, 0.7053], ["O", 0.8032, 0.6288, 0.9606], ["Ti", 0.4368, 0.755, 0.774], ["O", 0.0326, 0.3434, 0.7689], ["Ti", 0.1778, 0.5134, 0.6928], ["O", 0.8479, 0.3396, 0.7202], ["O", 0.8263, 0.6592, 0.6693], ["O", 0.7611, 0.6136, 0.7739], ["O", 0.1533, 0.0963, 0.909], ["Be", 0.391, 0.3923, 0.8812], ["O", 0.4339, 0.9306, 0.7943], ["O", 0.6553, 0.8127, 0.6689], ["O", 0.7984, 0.4056, 0.915], ["Be", 0.1629, 0.0871, 0.9444], ["O", 0.9976, 0.486, 0.9623], ["Ti", 0.1697, 0.3014, 0.7457], ["O", 0.8453, 0.1797, 0.9613], ["O", 0.8662, 0.1012, 0.7923], ["O", 0.4475, 0.5768, 0.7708], ["O", 0.2183, 0.0026, 0.8293], ["O", 0.5054, 0.4955, 0.9646], ["Ti", 0.3341, 0.2244, 0.8164], ["O", 0.4899, 0.9663, 0.8624], ["O", 0.0605, 0.7693, 0.9052], ["O", 0.3793, 0.1494, 0.7798], ["Ti", 0.6906, 0.2834, 0.8196], ["O", 0.7215, 0.9307, 0.8449], ["O", 0.1392, 0.8175, 0.6701], ["Ti", 0.1787, 0.622, 0.8158], ["O", 0.322, 0.651, 0.6694], ["O", 0.4853, 0.5448, 0.8643], ["Be", 0.9936, 0.1696, 0.6853], ["O", 0.9459, 0.8891, 0.8006], ["O", 0.1415, 0.3384, 0.6695], ["Ti", 0.6213, 0.6291, 0.754], ["O", 0.6774, 0.865, 0.962], ["O", 0.9942, 0.0368, 0.6702], ["O", 0.7622, 0.2108, 0.848], ["O", 0.4975, 0.1604, 0.7239], ["O", 0.2306, 0.6577, 0.7731], ["O", 0.0147, 0.1951, 0.7221], ["Ti", 0.0027, 0.6698, 0.6925], ["O", 0.776, 0.4755, 0.8282], ["O", 0.0932, 0.5243, 0.9023], ["O", 0.5266, 0.9812, 0.6721]]}, "definitions": "The barrier for holes is the channel's valence edge less the insulator's, and that for electrons is the insulator's conduction edge less the channel's. By our own rule, the glass's valence edge passes over one filled level for every 20 anions, which in oxides usually puts it 0.2 to 0.7 eV under the highest, and with nitrogen can put it further. Its conduction edge passes over up to as many empty levels that are spread over fewer than ten atoms.", "run_times": ["r²SCAN and HSE06 on the channel's crystal (8 atoms): 8 s on 16 vCPUs (Intel Xeon).", "melt, quench and vibrations of the glass with PET-MAD, 6 runs (112 atoms): 3,502 to 3,728 s each on 4 vCPUs (AMD EPYC).", "r²SCAN relaxation of the glass in the DFT code, 6 runs (112 atoms): 191 to 747 s each on 16 vCPUs (AMD EPYC).", "levels of the glass in the DFT code, once with HSE06 and twice with dielectric-dependent PBE0, 6 runs (112 atoms): 295 to 376 s each on 16 vCPUs (AMD EPYC).", "melt and quench of the insulator on the channel with PET-MAD, 10 runs (278 atoms): 843 to 2,107 s each on 16 vCPUs (AMD EPYC, Intel Xeon).", "r²SCAN relaxation of the stack in the DFT code, 10 runs (374 atoms): 206 to 611 s each on 16 vCPUs (AMD EPYC, Intel Xeon)."]}